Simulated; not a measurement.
{"formula": "Ca3Ce2ThN6", "space_group": "C2/m", "property": "band gap under pressure", "method": {"name": "r²SCAN, from cells of slightly less and more volume with the shape and atoms relaxed, at 0 K", "program": "dft", "known_error": "In our tests of r²SCAN on nine mostly stiff crystals without moments, the gap's dE/d ln V was on average 1.0 eV from the measured one and its dE/dP 7 meV per GPa, though a soft crystal's error per GPa can be many times that."}, "notes": ["The slopes leave out spin–orbit coupling, which can change them.", "The remaining notes are on the crystal's structure and ground state.", "The gap in r²SCAN is typically 20 to 30% too narrow, by our tests.", "With spin–orbit coupling a gap in r²SCAN is usually too narrow, so it needn't be nearer the real one than the gap without."], "caution": "Some of these results are doubtful; see the notes after them.", "structure": {"cell": {"a": 15.471, "b": 3.6, "c": 7.082, "beta": 101.87}, "sites": [["Ca", "2a", 0, 0, 0], ["Ca", "4i", 0.3307, 0, 0.667], ["Ce", "4i", 0.3326, 0, 0.1636], ["Th", "2c", 0, 0, 0.5], ["N", "4i", 0.1627, 0, 0.6023], ["N", "4i", 0.1742, 0, 0.068], ["N", "4i", 0.4929, 0, 0.2598]], "relaxed_in": "r²SCAN", "starting_structure": "a calculated one from the Alexandria database"}, "values": {"gap_slope_with_pressure_meV_per_GPa": 1.4, "gap_slope_with_log_volume_eV": -0.18, "least_direct_gap_slope_with_log_volume_eV": -1.02, "hydrostatic_bulk_modulus_GPa": 129}, "ground_state": {"method": "r²SCAN", "program": "dft", "energy_above_hull_meV_per_atom": 8, "band_gap_eV": 1.51, "band_gap_with_spin_orbit_eV": 1.25, "magnetic_order": "none"}, "notes_on_the_results": {"notes": ["With 2% less and more volume (steps of 0.02 in ln V), and the shape and atoms relaxed, the pressure changes by +2.69 and −2.47 GPa, which is a bulk modulus of 129 GPa. Each 1% of volume changes a by 0.37%, b by 0.28% and c by 0.38%, and the angles too.", "The r²SCAN gap changes by 0 meV when squeezed and by −7 meV when stretched, so dE/d ln V is −0.18 eV and dE/dP is 1.4 meV per GPa. The two sides differ, so that slope is rough.", "The least direct gap changes by +20 meV when squeezed and by −21 meV when stretched, so its dE/d ln V is −1.02 eV and its dE/dP is 7.9 meV per GPa.", "A slope of under 1 eV in the volume is within the method's error, so even its sign is unsure."]}, "run_times": {"this_property": ["r²SCAN relaxation in a fixed cell, 7 runs (12 atoms, 240 k-points): from 11 s (4 steps) to 59 s (2 steps) on 16 vCPUs, summing to 3.0 min.", "r²SCAN single point with band energies, 3 runs (12 atoms, 60 k-points, bands at 51 k-points): 18 to 24 s each on 4 vCPUs (Intel Xeon), summing to 65 s.", "Together these used 53 vCPU-minutes."]}}